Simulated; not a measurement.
{"formula": "Rb2PuCl6", "space_group": "Cmc2_1", "property": "relaxed structure and formation energy", "method": {"name": "r²SCAN+U (U = 1 eV on Pu)", "program": "dft", "known_error": "On 18 oxides and halides of Np and Pu in our tests, each left out of the fit of its elements' energies, it missed measured formation enthalpies by 0.04 eV per atom on average, but, partly against estimated enthalpies, it put some halides 0.05 to 0.27 too low."}, "notes": ["A learned potential took the relaxation's first steps, and DFT finished it. No distortion of lower symmetry was looked for, except any that an order of spins or orbitals brings, so the crystal may be unstable against one.", "The values with spin–orbit coupling rest on a further run, with no atom moved and the spins started along c. All the others leave it out.", "The hull is built from a list of measured and predicted phases of these elements, in the same method. Most of those were relaxed by a learned potential and then loosely by DFT, which in a few left the potential's cell as it was.", "The energies of the metals with a U, and of O₂, F₂ and Cl₂, each have a shift that is fitted to measured formation enthalpies.", "The density takes Pu's mass number as 244.", "A label such as Rb1 counts that element's sites, in the structure's order.", "The formation energy is relative to bcc Rb, Pu's fitted energy and Cl₂'s fitted energy.", "The moments on plutonium are the spins alone, without the orbital moment, which opposes the spin and is usually as large or larger. The real moments on plutonium, and their order, may be quite different, or they may vanish.", "Plutonium has no stable isotope, so this crystal is radioactive.", "The formation energy isn't corrected for spin–orbit coupling.", "In our tests on NpO₂ and PuO₂, the gap in r²SCAN+U was 0.9 to 1.4 eV too narrow (against the measured gaps in McCleskey et al., J. Appl. Phys. 113, 013515, 2013).", "r²SCAN+U can choose the wrong magnetic order, or give one to a crystal that really has none."], "caution": "Some of these results are doubtful; see the notes after them.", "values": {"formation_energy_eV_per_atom": -2.204, "energy_above_hull_meV_per_atom": 0, "band_gap_eV": 1.59, "gap_is_direct": false, "least_direct_gap_eV": 1.67, "density_g_per_cm3": 3.71, "volume_Å3_per_atom": 31.21, "magnetic_order": "ferromagnetic", "kind_of_order_is_decided_in_this_method": false, "net_moment_μB_per_formula_unit": 4.0, "band_gap_with_spin_orbit_eV": 1.51, "dimensions_of_bonding": 3, "is_polar": true, "nearest_neighbours_Å": {"Pu–Cl": 2.6, "Rb–Cl": 3.53}, "neighbours": {"Rb1 and Rb2": "12 Cl at 3.53 to 3.90 Å", "Pu": "6 Cl at 2.60 Å [PuCl₆ octahedron, angles 87 to 96°]", "Cl1, Cl2, Cl3 and Cl4": "1 Pu at 2.60 Å and 4 Rb at 3.53 to 3.90 Å"}, "lowest_mixture_of_other_formulas": [{"formula": "Rb2PuCl5", "space_group": "Pnma", "share_of_atoms": 0.711, "formation_energy_eV_per_atom": -2.41, "structure_is_from": "the Materials Project"}, {"formula": "RbCl3", "space_group": "Pnma", "share_of_atoms": 0.178, "formation_energy_eV_per_atom": -1.202, "structure_is_by_analogy": true}, {"formula": "PuCl4", "space_group": "I4_1/a", "share_of_atoms": 0.111, "formation_energy_eV_per_atom": -2.027, "structure_is_by_analogy": true}], "energy_above_that_mixture_meV_per_atom": -51}, "measured": ["Measured on Rb2PuCl6 (P63mc): volume 31.11 Å³/atom (diffraction)."], "structure": {"cell": {"a": 7.336, "b": 12.961, "c": 11.817}, "sites": [["Rb", "4a", 0, 0.0021, 0], ["Rb", "4a", 0, 0.3382, 0.2476], ["Pu", "4a", 0, 0.3297, 0.8634], ["Cl", "4a", 0, 0.1642, 0.7389], ["Cl", "4a", 0, 0.488, 0.9986], ["Cl", "8b", 0.2442, 0.076, 0.2516], ["Cl", "8b", 0.244, 0.2387, 0.9877]], "relaxed_in": "r²SCAN+U (U = 1 eV on Pu)", "before_relaxation": {"source": "a calculated one from the Materials Project", "space_group": "P6_3mc", "cell": {"a": 7.387, "c": 11.79}, "sites": [["Rb", "2a", 0, 0, 0], ["Rb", "2b", "1/3", "2/3", 0.2472], ["Pu", "2b", "1/3", "2/3", 0.8653], ["Cl", "6c", 0.1611, 0.8389, 0.7496], ["Cl", "6c", 0.4981, 0.5019, 0.9923]]}}, "notes_on_the_results": {"notes": ["The crystal's relaxation began in space group P6_3mc with 18 atoms in the primitive cell, and didn't keep that symmetry.", "Another structure of this formula, a measured one (COD 1530442) in space group P6_3mc, is level with the crystal, and has nearly the same volume.", "The magnetic order is undecided, since the lowest states are too close to rank with confidence. The spins lie 7.3 Å or more apart and hardly couple, so they would be paramagnetic at all but the lowest temperatures.", "The gap depends on the order: in r²SCAN+U and on the same k-points, another state, with opposed spins and no net moment, has a gap that is 0.07 eV wider.", "Occupations of the f shells' natural orbitals, out of 1 for each spin, with U = 1 eV on Pu: Pu, majority 0.99 × 4, 0.19 × 2, 0.09 and minority 0.12 × 2, 0.10, 0.04 × 3, 0.00. These 5f orbitals are found without spin–orbit coupling, which would mix them, so the real states are combinations of them.", "The electrons with a U may settle in several states, and this is the lowest that a search found in this cell. The orbitals with a U have less symmetry than the starting structure, and the atoms were free to follow. An order of f orbitals can distort a crystal far more here than it really does.", "The band gap is indirect, from Γ to the zone-boundary point k = (0, 1, 0). Both edges of the gap belong to the majority spin. The least direct gap within one spin lies at Γ. Here k is in the reciprocal axes of the conventional cell."]}, "run_times": {"relaxation_and_ground_state": ["The learned potential PET-OMat, first guess at the structure, which DFT may not use (18 atoms): 12 s on 4 vCPUs (AMD EPYC).", "r²SCAN+U single point, 11 runs (18 atoms, spin-polarised): from 45 s (16 k-points, light settings) to 2.7 min (18 k-points) on 4 vCPUs (AMD EPYC), summing to 14 min.", "r²SCAN+U single point, 10 runs (spin-polarised): from 38 s (36 atoms, 9 k-points, light settings) to 5.0 min (36 atoms, 64 k-points) on 16 vCPUs (AMD EPYC), summing to 15 min.", "r²SCAN+U search for the lowest filling of the orbitals, 3 runs (18 atoms, spin-polarised, light settings): from 45 s to 7.5 min (both of those: 8 k-points) on 4 vCPUs (AMD EPYC), summing to 15 min.", "r²SCAN+U relaxation, 3 runs (18 atoms, 18 k-points, spin-polarised): from 4.1 min (7 steps) to 11 min (22 steps) on 16 vCPUs (AMD EPYC), summing to 25 min.", "r²SCAN+U single point with band energies, 3 runs (18 atoms, spin-polarised): from 46 s (18 k-points, bands at 12 k-points) to 2.6 min (128 k-points, bands at 42 k-points) on 16 vCPUs (AMD EPYC), summing to 5.1 min.", "r²SCAN+U+SOC single point with band energies (18 atoms, 18 k-points, bands at 12 k-points): 2.6 min on 16 vCPUs (AMD EPYC).", "Together these used 14 vCPU-hours."]}}